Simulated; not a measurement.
{"formula": "C16H12NiO12", "space_group": "P-1", "property": "dielectric response", "method": {"name": "r²SCAN+rVV10 finite displacements for the vibrations and the Born charges, by forces and Berry phases, and HSE06 perturbation theory for the electronic permittivity, at 0 K, in its magnetic order", "program": "dft", "known_error": "In our tests of this method on magnetic insulators in which HSE06 gave a value, most of them with a U, the electronic permittivity was typically 5% from the measured one (12 crystals, whose mean errors reached 10%), and the static one typically 7% (15, many measured at room temperature, whose mean errors reached 21%), but no tested crystal was molecular or hydrogen-bonded or was made of layers or chains."}, "notes": ["Perturbation theory here doesn't take r²SCAN with spin, so the electronic permittivity is HSE06's, on the same structure.", "Harmonic stretches of bonds to H lie several per cent above the real ones.", "Any group that turns in the real crystal, and would add to the static permittivity, is held here in one orientation.", "The indices and the reflectance, at normal incidence, hold well below the gap and above the vibrations, and the polarisability is by Clausius and Mossotti's relation. A single permittivity is a mean over directions, and the single index and the reflectance follow from the mean electronic permittivity. The principal indices are listed lowest first, and the birefringence is their spread.", "Tensors have x along a and y in the plane of a and b, and a Born tensor is that of the atom at its site's listed position, with a row for each direction of the field. An element's sites are numbered in the structure's order.", "The listed frequencies are harmonic, at Γ and transverse, with each degenerate set given once. Stability away from Γ wasn't calculated.", "The remaining notes are on the crystal's structure and ground state.", "Without a U, the gap in r²SCAN+rVV10 of a compound with moments on an open d shell can be several times too narrow.", "r²SCAN+rVV10 can choose the wrong magnetic order, or give one to a crystal that really has none."], "caution": "The crystal's structure or ground state is in some doubt; see the notes after the results.", "structure": {"cell": {"a": 4.904, "b": 6.287, "c": 12.21, "alpha": 76.31, "beta": 85.35, "gamma": 85.59}, "sites": [["Ni", "1a", 0, 0, 0], ["H", "2i", 0.091, 0.6109, 0.0666], ["H", "2i", 0.1274, 0.0904, 0.1835], ["H", "2i", 0.2717, 0.6537, 0.9552], ["H", "2i", 0.3509, 0.3461, 0.2209], ["H", "2i", 0.4046, 0.0267, 0.1206], ["H", "2i", 0.4252, 0.1065, 0.6583], ["C", "2i", 0.0513, 0.7851, 0.614], ["C", "2i", 0.0982, 0.5236, 0.4538], ["C", "2i", 0.1279, 0.3952, 0.3734], ["C", "2i", 0.2625, 0.6991, 0.4428], ["C", "2i", 0.3125, 0.3239, 0.8261], ["C", "2i", 0.3235, 0.4432, 0.2836], ["C", "2i", 0.4498, 0.7542, 0.3513], ["C", "2i", 0.4797, 0.624, 0.2722], ["O", "2i", 0.0507, 0.9081, 0.6769], ["O", "2i", 0.1906, 0.482, 0.8587], ["O", "2i", 0.2332, 0.7079, 0.0236], ["O", "2i", 0.2256, 0.1077, 0.1095], ["O", "2i", 0.2388, 0.8223, 0.5223], ["O", "2i", 0.2712, 0.1222, 0.8661]], "relaxed_in": "r²SCAN+rVV10", "starting_structure": "a measured one from the Crystallography Open Database"}, "values": {"static_permittivity": 4.27, "electronic_permittivity": 3.1, "ionic_permittivity": 1.17, "refractive_index": 1.76, "principal_refractive_indices": [1.492, 1.802, 1.955], "birefringence": 0.462, "reflectance_below_the_gap": 0.076, "electronic_polarisability_Å3_per_formula_unit": 35.8, "static_permittivity_tensor": [[3.98, 0.33, -1.05], [0.33, 4.3, 0.47], [-1.05, 0.47, 4.53]], "electronic_permittivity_tensor": [[2.97, 0.33, -0.69], [0.33, 3.06, 0.22], [-0.69, 0.22, 3.26]], "born_charges_e": [{"site": "Ni", "mean": 2.12, "tensor": [[1.83, 0.27, -0.44], [0.2, 1.93, -0.08], [0.05, -0.26, 2.61]]}, {"site": "H1", "mean": 0.78, "tensor": [[1.07, 0.22, -0.58], [0.01, 0.3, 0.02], [-0.64, -0.26, 0.95]]}, {"site": "H2", "mean": 0.63, "tensor": [[0.37, -0.02, -0.15], [-0.15, 0.63, 0.41], [-0.28, 0.22, 0.9]]}, {"site": "H3", "mean": 0.63, "tensor": [[0.36, -0.11, -0.15], [0.05, 0.76, 0.47], [0.02, 0.37, 0.78]]}, {"site": "H4", "mean": 0.21, "tensor": [[0.2, 0.01, 0.02], [0.03, 0.22, 0.04], [0.01, 0.04, 0.21]]}, {"site": "H5", "mean": 0.62, "tensor": [[0.87, -0.25, -0.06], [-0.44, 0.62, -0.08], [0.09, -0.14, 0.38]]}, {"site": "H6", "mean": 0.25, "tensor": [[0.32, 0.11, -0.01], [0.13, 0.27, -0.04], [0.02, -0.01, 0.17]]}, {"site": "C1", "mean": 1.88, "tensor": [[1.33, 0.82, -0.12], [0.53, 2.61, 1.02], [-0.49, 0.78, 1.71]]}, {"site": "C2", "mean": 0.08, "tensor": [[0.13, 0.21, 0.07], [-0.04, 0.08, 0.07], [-0.17, -0.25, 0.02]]}, {"site": "C3", "mean": -0.28, "tensor": [[-0.32, -0.39, -0.04], [-0.51, -0.64, 0.07], [-0.12, -0.03, 0.11]]}, {"site": "C4", "mean": 0.39, "tensor": [[-0.06, -0.07, 0.31], [-0.17, 0.77, 0.68], [0.21, 0.67, 0.46]]}, {"site": "C5", "mean": 1.98, "tensor": [[1.46, -0.19, -1.23], [-0.11, 2.49, -0.25], [-1.16, -0.67, 1.98]]}, {"site": "C6", "mean": -0.11, "tensor": [[-0.15, -0.04, 0.01], [0.15, 0.01, -0.14], [0.38, 0.18, -0.2]]}, {"site": "C7", "mean": 0.0, "tensor": [[0.02, -0.16, -0.19], [0.09, -0.06, -0.13], [-0.12, 0.19, 0.04]]}, {"site": "C8", "mean": -0.26, "tensor": [[-0.23, 0.16, 0.3], [-0.05, -0.21, 0.09], [0.11, -0.28, -0.34]]}, {"site": "O1", "mean": -1.41, "tensor": [[-0.79, -0.45, -0.12], [-0.3, -2.11, -0.9], [0.04, -0.84, -1.32]]}, {"site": "O2", "mean": -1.57, "tensor": [[-1.38, 0.48, 0.85], [0.31, -1.71, -0.56], [0.6, -0.26, -1.62]]}, {"site": "O3", "mean": -1.2, "tensor": [[-1.13, 0.01, 0.45], [0.21, -1.08, -0.22], [0.32, 0.18, -1.4]]}, {"site": "O4", "mean": -1.12, "tensor": [[-1.07, 0, 0.01], [0.11, -1.06, -0.36], [-0.16, -0.26, -1.24]]}, {"site": "O5", "mean": -0.99, "tensor": [[-0.62, -0.22, 0.18], [0.27, -1.0, -0.82], [0.67, -0.38, -1.35]]}, {"site": "O6", "mean": -1.55, "tensor": [[-1.28, -0.26, 0.67], [-0.23, -1.84, 0.65], [0.65, 0.86, -1.53]]}], "infrared_active_frequencies_cm-1": [72, 105, 136, 157, 176, 189, 198, 210, 218, 234, 245, 256, 273, 293, 348, 374, 380, 389, 425, 467, 524, 535, 553, 582, 603, 642, 706, 715, 746, 763, 765, 798, 809, 869, 904, 930, 952, 969, 999, 1025, 1123, 1143, 1224, 1322, 1388, 1402, 1421, 1483, 1562, 1588, 1634, 1638, 1674, 1740, 3163, 3187, 3206, 3384, 3555, 3592], "permittivity_that_each_adds": [0.0, 0.03, 0.02, 0.06, 0.08, 0.03, 0.03, 0.04, 0.04, 0.01, 0.03, 0.02, 0.03, 0.0, 0.01, 0.02, 0.05, 0.02, 0.04, 0.01, 0.11, 0.01, 0.0, 0.0, 0.03, 0.0, 0.01, 0.03, 0.02, 0.03, 0.06, 0.01, 0.01, 0.01, 0.0, 0.01, 0.0, 0.01, 0.0, 0.0, 0.02, 0.0, 0.0, 0.03, 0.03, 0.01, 0.0, 0.0, 0.03, 0.02, 0.01, 0.01, 0.0, 0.03, 0.0, 0.02, 0.0, 0.01, 0.01, 0.01], "other_optical_frequencies_cm-1": [79, 95, 138, 145, 159, 169, 194, 200, 228, 242, 252, 281, 299, 332, 349, 377, 390, 428, 471, 503, 513, 538, 593, 618, 631, 681, 728, 748, 762, 766, 797, 802, 814, 858, 903, 933, 948, 968, 1057, 1124, 1150, 1256, 1261, 1349, 1409, 1412, 1467, 1548, 1601, 1628, 1646, 1650, 1693, 1729, 3163, 3170, 3206, 3381, 3563, 3583], "highest_polar_longitudinal_frequency_cm-1": 3613}, "ground_state": {"method": "r²SCAN+rVV10", "program": "dft", "energy_above_hull_meV_per_atom": 132, "magnetic_order": "ferromagnetic", "kind_of_order_is_decided_in_this_method": false}, "notes_on_the_results": {"notes": ["Of the 1.17 that the ions add to the mean permittivity, 0.11 comes from the vibration at 524 cm⁻¹ (kinetic energy 83% H). The polar vibrations' mean frequency, weighted by what each adds and taken over inverse squares, is 310 cm⁻¹. That leaves out those under 157 cm⁻¹, which together add only 0.05.", "The lowest optical vibration's kinetic energy is 45% O, 31% C and 22% Ni, and the highest one's 94% H.", "The structure's symmetry forbids piezoelectricity.", "For comparison, the crystal was relaxed again and calculated wholly in PBEsol, with a U of 6.2 eV on Ni, without dispersion forces. Its volume there is 9.1% larger. Its gap on the k-mesh is then 2.25 eV. That gives a mean electronic permittivity of 3.12 and a static one of 4.31, with the lowest vibration at 54 cm⁻¹. That relaxation, and any run in PBEsol with phonons or Berry phases, count in this record's times, but not in its values.", "The remaining notes are on the crystal's structure and ground state.", "Its volume ends 7% smaller than in the measured structure from which it began. The calculation leaves out thermal and zero-point expansion.", "The magnetic order is undecided, since the lowest states are too close to rank with confidence."]}, "run_times": {"this_property": ["r²SCAN+rVV10 finite-difference Γ-point phonons with their ground state (41 atoms, 48 k-points, spin-polarised): 54 min on 16 vCPUs (Intel Xeon).", "r²SCAN+rVV10 single point with Berry-phase polarisation, 124 runs (41 atoms, 90 k-points, spin-polarised): 24 s to 2.2 min each on 16 vCPUs, summing to 1.9 h.", "HSE06 single point (41 atoms, 12 k-points, spin-polarised): 42 s on 16 vCPUs (AMD EPYC).", "HSE06 DFPT permittivity and Born charges with their ground state (41 atoms, 12 k-points, further k-points of its own for the field's response, spin-polarised): 5.9 min on 32 vCPUs (Intel Xeon).", "PBEsol+U single point (41 atoms, 30 k-points, spin-polarised): 12 s on 16 vCPUs (Intel Xeon).", "PBEsol+U relaxation, 3 runs (41 atoms, spin-polarised): from 11 s (30 k-points, 2 steps) to 43 s (120 k-points, 2 steps) on 16 vCPUs (Intel Xeon), summing to 93 s.", "PBEsol+U single point with band energies, 3 runs (41 atoms, 120 k-points, spin-polarised): from 42 s (bands at 30 k-points) to 68 s (bands at 106 k-points) on 16 vCPUs (Intel Xeon), summing to 2.6 min.", "PBEsol+U DFPT Γ-point phonons, permittivity and Born charges with their ground state (41 atoms, 40 k-points, further k-points of its own for the field's response, spin-polarised): 4.8 min on 16 vCPUs (Intel Xeon).", "Together these used 51 vCPU-hours."]}}